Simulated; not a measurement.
{"formula": "YRh2Ir", "space_group": "R-3m", "property": "Mössbauer parameters", "of": {"nucleus": "193Ir"}, "method": {"name": "r²SCAN", "program": "dft", "known_error": "These runs use's own PAW data, which differ from the ground state's."}, "notes": ["Spin–orbit coupling is left out, which can move the gradients at and beside Ir. In our tests it moved some heavy elements' by next to nothing, and Bi's in Bi₂Se₃ by over half."], "structure": {"cell": {"a": 5.236, "c": 26.167}, "sites": [["Y", "3a", 0, 0, 0], ["Y", "6c", 0, 0, 0.1387], ["Rh", "18h", 0.1655, 0.8345, 0.4152], ["Ir", "3b", 0, 0, 0.5], ["Ir", "6c", 0, 0, 0.3325]], "relaxed_in": "r²SCAN", "starting_structure": "a calculated one from the Alexandria database"}, "values": {"sites": {"Ir1": {"isomer_shift_mm_per_s": 1.32, "quadrupole_splitting_mm_per_s": -2.08, "Vzz_1e21_V_per_m2": -13.5, "asymmetry": 0, "Vzz_axis": "along c"}, "Ir2": {"isomer_shift_mm_per_s": 0.62, "quadrupole_splitting_mm_per_s": -0.04, "Vzz_1e21_V_per_m2": -0.24, "asymmetry": 0, "Vzz_axis": "along c"}}, "mean_isomer_shift_mm_per_s": 0.85}, "ground_state": {"method": "r²SCAN", "program": "dft", "energy_above_hull_meV_per_atom": 54, "magnetic_order": "none"}, "notes_on_the_results": {"notes": ["The parameters are for atoms at rest. Velocities are for the γ ray of 73 keV. The splitting has the sign of eQVzz, for the ground level's tabulated quadrupole moment Q of +751 mb (Stone, IAEA, INDC(NDS)-0833, 2021). A site's number counts its element's sites in the structure's order.", "By Löwdin's projections in the DFT code, Ir1's d orbitals hold 7.99 electrons, and dxy + dx²−y² − (dxz + dyz)/2 − dz² is +0.23, with z along the axis of Vzz; Ir2's d orbitals hold 7.99 electrons, and dxy + dx²−y² − (dxz + dyz)/2 − dz² is +0.38, with z along the axis of Vzz. These counts move charge from anions to cations, so they compare only between sites with like neighbours, and to about 0.03 electron. A positive imbalance makes Vzz more positive, but uneven p orbitals, which aren't counted, often outweigh it.", "The isomer shift is against Ir metal, from the density at the nucleus by a straight line that is fitted to the measured shifts of 7 sites. So few sites make the known error itself unsure, and five of them are complex ions, which we calculated in salts of our own choice."]}, "run_times": {"this_property": ["r²SCAN single point with electric field gradients (12 atoms, 864 k-points): 38 s on 4 vCPUs (Intel Xeon).", "r²SCAN single point with electric field gradients on a coarser k-mesh as a check (12 atoms, 500 k-points): 52 s on 4 vCPUs (Intel Xeon).", "r²SCAN single point (12 atoms, 500 k-points): 19 s on 4 vCPUs (AMD EPYC).", "Together these used 7.3 vCPU-minutes."]}}